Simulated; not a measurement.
{"formula": "LaYMo2O8", "space_group": "I-4", "property": "relaxed structure and formation energy", "method": {"name": "r²SCAN+U (U = 2.7 eV on Mo)", "program": "dft", "known_error": "On oxides and halides with a U in our tests, it missed measured formation enthalpies by 0.03 eV per atom and volumes by 1% on average. Its competing phases and elements may have used any of our builds. Put on one zero, their energies agreed within 0.13 meV per atom in nine of ten, but about one magnetic run in fifty ended in another state."}, "notes": ["A learned potential took the relaxation's first steps, and DFT finished it. No distortion of lower symmetry was looked for, except any that an order of spins or orbitals brings, so the crystal may be unstable against one.", "The hull is built from a list of measured and predicted phases of these elements, in the same method. Most of those were relaxed by a learned potential and then loosely by DFT, which in a few left the potential's cell as it was.", "The energies of the metals with a U, and of O₂, F₂ and Cl₂, each have a shift that is fitted to measured formation enthalpies.", "A label such as Mo1 counts that element's sites, in the structure's order.", "The formation energy is relative to double hcp La, hcp Y (ferromagnetic in r²SCAN, unlike the real metal; the moments lower that metal by about 40 meV per Y atom), Mo's fitted energy and O₂'s fitted energy.", "Our list of phases has no other structure of this formula, so none was compared.", "Its gap is called direct or indirect in the zone of the magnetic cell, which is twice as large as the crystal's primitive cell and folds its bands.", "The gap in r²SCAN+U may be too narrow, but a U on Mo or W can also open a gap in a crystal that is really a metal.", "r²SCAN+U can choose the wrong magnetic order, or give one to a crystal that really has none.", "A U can give moments to a compound with one d electron that really has none, as it does the metal SrVO₃, and VO₂, whose ions really pair."], "caution": "Some of these results are doubtful; see the notes after them.", "structure": {"cell": {"a": 5.304, "c": 11.351}, "sites": [["La", "2a", 0, 0, 0], ["Y", "2c", 0, 0.5, 0.25], ["Mo", "2b", 0, 0, 0.5], ["Mo", "2d", 0, 0.5, 0.75], ["O", "8g", 0.1529, 0.2577, 0.4166], ["O", "8g", 0.1742, 0.7509, 0.8281]], "relaxed_in": "r²SCAN+U (U = 2.7 eV on Mo)", "before_relaxation": {"source": "a calculated one from the Alexandria database", "space_group": "I-4", "cell": {"a": 5.356, "c": 11.392}, "sites": [["La", "2a", 0, 0, 0], ["Y", "2c", 0, 0.5, 0.25], ["Mo", "2b", 0, 0, 0.5], ["Mo", "2d", 0, 0.5, 0.75], ["O", "8g", 0.1631, 0.2322, 0.4125], ["O", "8g", 0.185, 0.7614, 0.8375]]}}, "values": {"formation_energy_eV_per_atom": -2.858, "energy_above_hull_meV_per_atom": 35, "band_gap_eV": 1.2, "gap_is_direct": false, "least_direct_gap_eV": 1.28, "density_g_per_cm3": 5.7, "volume_Å3_per_atom": 13.3, "magnetic_order": "antiferromagnetic", "kind_of_order_is_decided_in_this_method": true, "net_moment_μB_per_formula_unit": 0.0, "dimensions_of_bonding": 3, "is_polar": false, "nearest_neighbours_Å": {"Mo–O": 1.85, "Y–O": 2.35, "La–O": 2.44}, "neighbours": {"La": "8 O (4 at 2.44 and 4 at 2.53 Å) [LaO₈ triangular dodecahedron]", "Y": "8 O (4 at 2.35 and 4 at 2.43 Å) [YO₈ triangular dodecahedron]", "Mo1": "4 O at 1.85 Å [MoO₄ tetrahedron, angles 105 to 118°]", "Mo2": "4 O at 1.85 Å [MoO₄ tetrahedron, angles 103 to 123°]", "O1": "1 Mo at 1.85 Å, 1 Y at 2.43 Å and 1 La at 2.44 Å", "O2": "1 Mo at 1.85 Å, 1 Y at 2.35 Å and 1 La at 2.53 Å"}, "shortest_distances_of_other_pairs_Å": {"La–Mo": 3.75, "Y–Mo": 3.75, "La–Y": 3.88, "Mo–Mo": 3.88}, "lowest_mixture_of_other_formulas": [{"formula": "YMoO4", "space_group": "C2/c", "share_of_atoms": 0.5, "formation_energy_eV_per_atom": -2.911, "structure_is_from": "Alexandria"}, {"formula": "La2MoO6", "space_group": "I4_1/acd", "share_of_atoms": 0.375, "formation_energy_eV_per_atom": -3.151, "structure_is_from": "the Materials Project"}, {"formula": "MoO2", "space_group": "P4_2/mnm", "share_of_atoms": 0.125, "formation_energy_eV_per_atom": -2.052, "structure_is_from": "the Materials Project"}], "energy_above_that_mixture_meV_per_atom": 35}, "notes_on_the_results": {"notes": ["Through its 8 O, La shares edges with 4 Y, and corners with 8 Mo. Through its 8 O, Y shares edges with 4 La, and corners with 8 Mo. Through its 4 O, each Mo shares corners with 4 La and 4 Y.", "Occupations of the d shells' natural orbitals, out of 1 for each spin, with U = 2.7 eV on Mo: Mo1, majority 0.97, 0.39, 0.36, 0.35 × 2 and minority 0.37, 0.34 × 2, 0.31, 0.24; Mo2, majority 0.96, 0.39, 0.37, 0.35 × 2 and minority 0.37, 0.33 × 3, 0.24.", "The electrons with a U may settle in several states, and this is the lowest that a search found in this cell."]}, "run_times": {"relaxation_and_ground_state": ["The learned potential PET-MAD, first guess at the structure, which DFT may not use (12 atoms): 15 s on 4 vCPUs (AMD EPYC).", "r²SCAN+U single point, 13 runs: from 9 s (12 atoms, 75 k-points, light settings) to 43 s (12 atoms, 256 k-points, spin-polarised) on 4 vCPUs, summing to 4.0 min.", "r²SCAN+U single point, 7 runs (spin-polarised): from 12 s (24 atoms, 36 k-points, light settings) to 45 s (24 atoms, 128 k-points) on 16 vCPUs (AMD EPYC), summing to 2.8 min.", "r²SCAN+U search for the lowest filling of the orbitals, 2 runs (spin-polarised, light settings): 25 s (24 atoms, 12 k-points) and 93 s (12 atoms, 16 k-points) on 4 vCPUs (Intel Xeon).", "r²SCAN+U relaxation (12 atoms, 75 k-points, spin-polarised, 5 steps): 11 s on 16 vCPUs (AMD EPYC).", "r²SCAN+U single point with band energies, 2 runs (24 atoms, 128 k-points, spin-polarised): 37 s (bands at 23 k-points) and 70 s (bands at 114 k-points) on 16 vCPUs (AMD EPYC).", "Together these used 1.7 vCPU-hours."]}}